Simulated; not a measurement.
{"formula": "Cs2NaAlSb2", "space_group": "Ibam", "property": "Mössbauer parameters", "of": {"nucleus": "121Sb"}, "method": {"name": "r²SCAN+rVV10", "program": "dft", "known_error": "In our tests its isomer shifts missed 16 measured ones by 0.5 mm/s on average, and its quadrupole couplings missed 83 measured ones of various elements, three of them Sb's, by 10% in the median."}, "notes": ["The parameters are for atoms at rest. Velocities are for the γ ray of 37.13 keV. The coupling is eQVzz, for the ground level's tabulated quadrupole moment Q of −543 mb (Stone, IAEA, INDC(NDS)-0833, 2021).", "The isomer shift is against InSb, from the density at the nucleus by a straight line that is fitted to the measured shifts of 16 sites. In our tests that line put InSb itself at +0.47 mm/s, and not at zero. How well it ranks similar crystals hasn't been tested.", "Spin–orbit coupling is left out, which can move the gradients at and beside Sb. In our tests it moved some heavy elements' by next to nothing, and Bi's in Bi₂Se₃ by over half.", "The remaining notes are on the crystal's structure and ground state.", "The gap in r²SCAN+rVV10 is typically 20 to 30% too narrow, by our tests.", "With spin–orbit coupling a gap in r²SCAN+rVV10 is usually too narrow, so it needn't be nearer the real one than the gap without."], "values": {"sites": {"Sb": {"isomer_shift_mm_per_s": 0.94, "quadrupole_coupling_mm_per_s": 6.18, "Vzz_1e21_V_per_m2": -14.1, "asymmetry": 0.32, "Vzz_axis": "at 89° to its shortest bond (to Al)"}}}, "structure": {"cell": {"a": 7.302, "b": 16.912, "c": 7.082}, "sites": [["Cs", "8j", 0.2282, 0.173, 0], ["Na", "4a", 0, 0, 0.25], ["Al", "4b", 0.5, 0, 0.25], ["Sb", "8j", 0.2047, 0.4121, 0]], "relaxed_in": "r²SCAN+rVV10", "starting_structure": "a calculated one, made by putting other elements into a structure from the Materials Project or the Crystallography Open Database and relaxing it with the learned potential PET-OMat"}, "ground_state": {"method": "r²SCAN+rVV10", "program": "dft", "energy_above_hull_meV_per_atom": 0, "magnetic_order": "none"}, "notes_on_the_results": {"notes": ["By Löwdin's projections, Sb's valence shell holds 1.55 s and 3.95 p electrons, of which the p orbital along the axis of Vzz holds 1.48 electrons, and the two across it 1.24 each on average. These counts move charge from anions to cations, so they compare only between sites with like neighbours, and to about 0.03 electron. In our tests such counts followed large changes of a gradient, but not always those of about 10%. In a few test crystals an s electron was worth about −19 mm/s of shift, and a p electron +1."]}, "run_times": {"this_property": ["r²SCAN+rVV10 single point with electric field gradients (12 atoms, 96 k-points): 54 s on 4 vCPUs (Intel Xeon).", "r²SCAN+rVV10 single point (12 atoms, 96 k-points): 60 s on 4 vCPUs (Intel Xeon).", "Together these used 7.6 vCPU-minutes."]}}